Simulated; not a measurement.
{"formula": "CuCo2Br6", "space_group": "C2/c", "property": "orbital make-up of the electronic states", "method": {"name": "r²SCAN+U+rVV10 (U = 2.3 eV on Co), with Löwdin's projections of the states", "program": "our DFT code", "known_error": "In our tests on eleven compounds of Cr to Ni, VASP's U, which acts on other orbitals than our DFT code's, gave the d states 1 to 9 points more of the valence edge, in one made the lowest empty state another band's, and moved the d states' centre up by up to 0.4 eV and the anion's p down by up to 0.6 in the five where those were compared, while another choice of orbitals often changes a share by 10 to 60% of itself."}, "notes": ["Our DFT code projects the states on free atoms' orbitals, made orthogonal by Löwdin's method, and our own script averages over energy, so counts and shares are approximate.", "A shell's centre is the mean energy of the middle 80% of its filled states, over all its element's atoms, and its marks are the means around their 10% and 90% points. Its count includes its share of the bonds, so a formally empty shell has one too.", "Energies are from the valence-band top, and states are counted down to −12 eV, or −17 for Br 4p. A shell may have gaps between its marks, so its centre is a mean and needn't be a level. Weight in a distant band can pull a mark far out, and the centre too.", "The U lowers the filled states of the shell that it acts on and raises the empty ones, so these figures depend on its size.", "The shares of the highest filled and the lowest empty state are means over any states that are degenerate with them. Those within 0.3 eV can differ, since a flatter band nearby can outweigh that state.", "The rest of the states lies in shells that aren't named, such as most elements' outer s, or in no orbital, as between the atoms. Most metals' empty p shells aren't projected on, so their neighbours' counts and shares take in part of that weight.", "These states are calculated without spin–orbit coupling, which would split Br 4p.", "The remaining notes are on the crystal's structure and ground state.", "r²SCAN binds monovalent Cu in halides too weakly against divalent Cu and the metal, by 0.3 to 0.5 eV for each Cu atom in our tests against measurement. So it makes the real CuCl, CuBr and CuI unstable, and halides with less Cu too stable.", "r²SCAN+U+rVV10 can choose the wrong magnetic order, or give one to a crystal that really has none."], "caution": "The crystal's structure or ground state is in some doubt; see the notes after the results.", "structure": {"cell": {"a": 13.975, "b": 12.12, "c": 6.486, "beta": 114.46}, "sites": [["Cu", "4e", 0, 0.1797, 0.25], ["Co", "8f", 0.1958, 0.4087, 0.3224], ["Br", "8f", 0.1191, 0.0922, 0.5933], ["Br", "8f", 0.1194, 0.2454, 0.1025], ["Br", "8f", 0.1323, 0.4201, 0.6165]], "relaxed_in": "r²SCAN+U+rVV10 (U = 2.3 eV on Co)", "starting_structure": "a calculated one from the Alexandria database"}, "values": {"filled_shells": {"Cu 3d": {"electrons_per_atom": 9.4, "centre_eV": -2.02, "lower_mark_eV": -3.5, "upper_mark_eV": -0.5}, "Co 3d": {"electrons_per_atom": 7.3, "centre_eV": -3.44, "lower_mark_eV": -5.0, "upper_mark_eV": -1.1}, "Br 4p": {"electrons_per_atom": 5.5, "centre_eV": -1.96, "lower_mark_eV": -4.1, "upper_mark_eV": -0.4}}, "shares_within_0.3_eV_of_the_valence_band_top_percent": {"Br 4p": 74, "Cu 3d": 15, "Co 3d": 10, "the rest": 1}, "shares_within_0.3_eV_of_the_conduction_band_bottom_percent": {"Br 4p": 50, "Cu 3d": 44, "Co 3d": 3, "the rest": 3}, "shares_of_the_highest_filled_state_percent": {"Br 4p": 75, "Co 3d": 14, "Cu 3d": 10, "the rest": 1}, "shares_of_the_lowest_empty_state_percent": {"Br 4p": 50, "Cu 3d": 44, "Co 3d": 3, "the rest": 3}}, "ground_state": {"method": "r²SCAN+U+rVV10", "program": "our DFT code", "energy_above_hull_meV_per_atom": 79, "magnetic_order": "antiferromagnetic"}, "notes_on_the_results": {"notes": ["The remaining notes are on the crystal's structure and ground state.", "The crystal's relaxation moved far from the starting structure.", "The electrons with a U may settle in several states, and this is the lowest that a search found in this cell.", "The crystal has moments on Cu, which has no U, and in our tests on such compounds the gap in r²SCAN+U+rVV10 was typically a third of HSE06's."]}, "run_times": {"this_property": ["Our DFT code, r²SCAN+U+rVV10 single point with density of states (18 atoms, 80 k-points, 490-point k-mesh for the density of states, spin-polarised): 2.5 min on 16 vCPUs (AMD EPYC)."]}}